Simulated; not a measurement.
{"formula": "LiMgAlH6", "space_group": "P4_2nm", "property": "band gap", "method": {"name": "HSE06, without phonons or spin–orbit coupling, but for the values that name the coupling", "program": "dft", "known_error": "In our tests on crystals other than halides to which it gave 4 to 6 eV, HSE06 missed 14 measured band gaps by 0.4 eV on average, nearly always too narrow, and 28 edges of absorption by as much, either way."}, "notes": ["HSE06's band edges were sought on its k-mesh, at points where the ground state's bands lie at or near their edges, and where its own levels pointed to a narrower gap. So a place that symmetry doesn't fix is usually taken from those bands, and is only rough.", "Coordinates of k are in the reciprocal axes of the conventional cell."], "values": {"band_gap_eV": 4.76, "gap_type": "indirect", "valence_top_at": "near k = (0.12, 0.12, 0)", "conduction_bottom_at": "Γ", "least_direct_gap_eV": 4.96, "least_direct_gap_at": "Γ", "band_gap_with_spin_orbit_eV": 4.75}, "structure": {"cell": {"a": 4.337, "c": 8.481}, "sites": [["Li", "2a", 0, 0, 0], ["Mg", "2a", 0, 0, 0.3331], ["Al", "2a", 0, 0, 0.6693], ["H", "4c", 0.1885, 0.1885, 0.8213], ["H", "4c", 0.1894, 0.1894, 0.5171], ["H", "4c", 0.2165, 0.2165, 0.1695]], "relaxed_in": "r²SCAN", "starting_structure": "a calculated one from the Alexandria database"}, "ground_state": {"method": "r²SCAN", "program": "dft", "energy_above_hull_meV_per_atom": 9, "band_gap_eV": 4.28, "magnetic_order": "none"}, "notes_on_the_results": {"notes": ["At their nearest, the two edges' k-points lie 0.26 Å⁻¹ apart.", "The gap with spin–orbit coupling is HSE06's, less the 0.01 eV that the coupling takes from the gap in r²SCAN on this structure.", "The remaining notes are on the crystal's structure and ground state.", "The crystal lies 9 meV per atom above another structure of this formula, one from the Materials Project in space group P321."]}, "run_times": {"this_property": ["HSE06 single point with band energies (18 atoms, 75 k-points, bands at 6 k-points): 17 s on 16 vCPUs (Intel Xeon).", "r²SCAN+SOC single point with band energies (18 atoms, 64 k-points, with a search for the band edges over many further k-points): 15 s on 16 vCPUs (Intel Xeon).", "Together these used 8.5 vCPU-minutes.", "Of these, the runs added for a study of the band edges with spin–orbit coupling (methods run: r²SCAN+SOC) used 4.0 vCPU-minutes.", "A calculation may also rest on runs that weren't added for it."]}}